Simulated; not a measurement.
{"subject": "4H-SiC with Ga on 1.56% of the C sites (7.6×10²⁰ cm⁻³)", "series": ["Dopants on 1.56% of the C sites of 4H-SiC (7.6×10²⁰ cm⁻³)", "Ga on C in 4H-SiC"], "host": {"name": "4H-SiC", "space_group": "P6_3mc", "conventional_vectors_ang": {"a": [1.539, -2.665, 0.0], "b": [-3.078, 0.0, 0.0], "c": [0.0, 0.0, -10.077]}, "about": "Its lattice was relaxed beforehand in our DFT code, with r²SCAN.", "conduction_edge_at": "M", "valence_edge_at": "Γ"}, "cell": {"about": "One neutral dopant in a periodic cell with the undoped lattice, so the dopants form an ordered array, all of them substitutional, with no pairs, clusters or compensating defects. It doesn't show whether so much can be dissolved, or how much of it would be active in a real sample. In particular, one neutral dopant can't form a negative DX centre by taking another's electron.", "formula": "Si64C63Ga", "nearest_dopants_apart_ang": 10.1, "vectors_ang": [[0.0, 0.0, 10.077], [12.311, 0.0, 0.0], [-6.156, 10.662, 0.0]]}, "structure": {"method": "r²SCAN in VASP 6.6.1 (our patched build), on a k-mesh of 3×3×3, through Γ, with our own optimiser. PBEsol first relaxed 12 starts with no symmetry in a cell of 72 atoms: the dopant on each of the 2 distinct sites, and on the best one or two, with its neighbours moved out or in, with a bond broken in either of two ways, and shaken. r²SCAN then relaxed the lowest few there, each with the symmetry that it nearly had, and the best once more with no symmetry and a bond stretched. The lowest, and up to three others that might be lower at this concentration, were then relaxed in this cell. A form with less symmetry is taken only if it's lower by about 0.03 eV. In r²SCAN, a dopant whose valence differs from the replaced atom's began with a moment, and unless one is given lost it, or was lower without it. A hybrid's own relaxation, which wasn't run, might trap a carrier that this leaves free.", "site": "C 2b, beside 4 Si (hexagonal)", "point_group": "3m", "keeps_the_site's_symmetry": true, "dopant's_move_ang": 0.03, "bonds_ang": ["Si 2.156", "Si 2.171", "Si 2.171", "Si 2.171"], "moment_bohr_magnetons": 1.0, "the_replaced_atom's_bonds_ang": ["Si 1.883", "Si 1.883", "Si 1.883", "Si 1.895"], "atoms_near_the_dopant_ang": ["Ga 0.000 0.000 0.000", "Si 0.000 0.000 -2.156", "Si 1.759 1.015 0.767", "Si -1.759 1.015 0.767", "Si 0.000 -2.031 0.767", "C -1.573 2.720 0.023", "C 1.569 -2.722 0.023", "C 3.142 0.002 0.023", "C 1.573 2.720 0.023", "C -3.142 0.002 0.023", "C -1.569 -2.722 0.023", "C 1.584 0.915 -2.585", "C -1.584 0.915 -2.585", "C 0.000 -1.829 -2.585", "C 1.583 0.914 2.617", "C -1.583 0.914 2.617", "C 0.000 -1.828 2.617", "Si -1.547 2.661 -1.878", "Si 1.531 -2.670 -1.878", "Si 3.077 0.009 -1.878", "Si 1.547 2.661 -1.878", "Si -3.078 0.009 -1.878", "Si -1.531 -2.670 -1.878", "Si 0.000 3.557 0.649", "Si 3.080 -1.778 0.649", "Si -3.080 -1.778 0.649", "Si 1.548 -0.894 3.174", "Si 0.000 1.788 3.174", "Si -1.548 -0.894 3.174"], "other_forms": [{"energy_over_it_eV": 0.01, "site": "C 2a, beside 4 Si (quasi-cubic)", "point_group": "3m", "keeps_the_site's_symmetry": true, "dopant's_move_ang": 0.04, "bonds_ang": ["Si 2.140", "Si 2.173", "Si 2.173", "Si 2.173"], "moment_bohr_magnetons": 1.0}], "notes": ["Another site or form lies close, and the other methods might prefer it."]}, "lattice_strain": {"method": "r²SCAN in VASP 6.6.1 (our patched build): the doped cell's stress, less the undoped cell's and corrected for the plane waves' cutoff and the forces left on its atoms, over the host's stiffness. This is the strain that would free the cell, to first order, averaged over the dopant's orientations. It includes the free carriers' own effect. The bands below are at the undoped lattice, and the gap's further change is the undoped host's under this strain, in r²SCAN.", "known_error": "Against measured lattices, for 17 dopants in Si, Ge, diamond, GaAs, GaSb and two oxides, the median error in the strain over the dopants' density was 0.25 Å³, or 9%, with every sign right, which passed our check. In those oxides, Nb's in SrTiO₃ was 1% too large, and Sn's in In₂O₃ 37% too small. It has no layered host.", "mean_linear_strain_percent": 0.427, "by_axis_percent": {"across c": 0.375, "along c": 0.531}, "linear_strain_over_the_dopants'_density_ang3": 5.64, "gap's_further_change_eV": -0.016}, "bands": {"method": "Each method is a self-consistent run in VASP 6.6.1 (our patched build) on the structure above, with a Gaussian smearing of 0.08 eV and no spin–orbit coupling. Our own script unfolds its orbitals by projecting them on the host's Bloch states. A doped cell's band edge is where most of the weight of the host's edge state has gone, so the dopant's own states may lie in the gap beyond it. Where the dopant splits degenerate states, an edge or valley is the mean of those that fold onto one k-point of the cell. Changes are from the same cell with no dopant, and an edge's own shift is against the mean potential at the cores of the host's atoms beyond the dopant's neighbours. A share on an atom is that of the weight within all the atoms' spheres. Carriers count as free where over half of their orbital (or 35%, if that gives a whole number of them) lies on the host's few states nearest the edge, or nearly all on its nearest dozen, and the edge itself holds some. Two filled orbitals that share one such state evenly count as one. The plane waves reach 430 eV, with the PAW files C_GW, Ga_d_GW and Si_GW. Levels are from the doped cell's valence edge, and their ranges are over the k-points that were run. The dopant's own are the states with over a quarter of their weight on it, within the energies that were looked at.", "known_error": "Which of a dopant's carriers are bound, and its own levels, weren't checked against measurements, and one dopant in a cell can't be a mixture of charge states. Mo on 6.25% of In₂O₃'s In sites has no free electrons here in HSE06, though measured Mo-doped films have 2 to 5×10²⁰ cm⁻³. In our tests on F in ZnO and Al in Si, a cutoff of 620 eV with finer grids moved the meta-GGAs' change of gap, Fermi level and mass by at most 1%. For Al in 54 atoms of Si, a finer k-mesh moved HSE06's by 3%, 1% and under 1%. The array's shape matters. For 147 dopants in two shapes of cell, scaled to one concentration, r²SCAN's change of gap differed by a median of 0.012 eV (28% of it), and for one in ten by over 0.04 eV, or more than its own size.", "HSE06, a screened hybrid": {"k_mesh": "2×2×2, shifted off Γ", "spin": "It was started with a moment, and the array's moments are all parallel. An edge's level is the two spins' mean.", "outcome": "It gives no free carriers to the host's bands. The Fermi level lies in a partly filled band of the dopant's own making.", "moment_bohr_magnetons": {"cell": 1.0, "in_the_dopant's_sphere": 0.23, "in_its_neighbours'": 0.18}, "undoped_gap_eV": 3.136, "gap_change_eV": 0.127, "conduction_edge": {"shift_eV": 0.001, "weight_kept_percent": 97, "on_the_dopant_percent": 1.8, "split_in_the_minority_spin_between": [{"shift_eV": -0.08, "weight_percent": 30}, {"shift_eV": 0.04, "weight_percent": 66}], "minority_spin_over_majority_eV": 0.006}, "valence_edge": {"shift_eV": -0.126, "weight_kept_percent": 79, "on_the_dopant_percent": 1.2, "split_in_the_majority_spin_between": [{"shift_eV": -0.136, "weight_percent": 79}, {"shift_eV": 0.964, "weight_percent": 17}], "minority_spin_over_majority_eV": 0.021}, "valence_band_at_the_level_that_one_hole_for_each_dopant_would_reach": {"slope_over_the_undoped_band's": 0.93, "at_each_pair_of_k_points": [0.94, 0.92], "with_only_the_seven_nearest_put_down_to_the_array": 0.91, "with_the_array's_own_slowing": 0.77, "weight_kept_percent": 79, "on_the_dopant_percent": 0.6, "mostly_in_its_shell": "p", "on_the_replaced_atom_when_undoped_percent": 1.2}, "impurity_bands_in_the_gap": [{"spin": "majority", "range_at_its_few_k_points_eV": [0.57, 1.09], "on_the_dopant_percent": 30, "on_its_neighbours_percent": 24, "can_hold_electrons": 3}, {"spin": "minority", "range_at_its_few_k_points_eV": [0.87, 0.92], "on_the_dopant_percent": 30, "on_its_neighbours_percent": 26, "can_hold_electrons": 1}, {"spin": "minority", "range_at_its_few_k_points_eV": [1.25, 1.76], "on_the_dopant_percent": 32, "on_its_neighbours_percent": 27, "can_hold_electrons": 1}, {"spin": "minority", "range_at_its_few_k_points_eV": [1.63, 1.76], "on_the_dopant_percent": 30, "on_its_neighbours_percent": 25, "can_hold_electrons": 1}], "dopant's_own_levels": [{"shell": "p", "spin": "majority", "range_at_its_few_k_points_eV": [0.6, 1.08], "on_the_dopant_percent": 30}, {"shell": "p", "spin": "minority", "range_at_its_few_k_points_eV": [0.87, 0.91], "on_the_dopant_percent": 30}, {"shell": "p", "spin": "minority", "range_at_its_few_k_points_eV": [1.63, 1.75], "on_the_dopant_percent": 30}], "energies_looked_at_eV": [-1.2, 6.8], "notes": ["Its k-mesh is too coarse to give a wide band's mean level or filling, and may part one such band into several entries."]}, "r²SCAN, a meta-GGA": {"k_mesh": "4×4×4, shifted off Γ", "spin": "It was started with a moment, and the array's moments are all parallel. An edge's level is the two spins' mean.", "outcome": "It gives no free carriers to the host's bands. The Fermi level lies in a partly filled band of the dopant's own making.", "moment_bohr_magnetons": {"cell": 1.0, "in_the_dopant's_sphere": 0.22, "in_its_neighbours'": 0.17}, "undoped_gap_eV": 2.605, "gap_change_eV": 0.127, "conduction_edge": {"shift_eV": 0.004, "weight_kept_percent": 97, "on_the_dopant_percent": 1.9, "split_in_the_minority_spin_between": [{"shift_eV": -0.079, "weight_percent": 30}, {"shift_eV": 0.044, "weight_percent": 66}], "minority_spin_over_majority_eV": 0.007}, "valence_edge": {"shift_eV": -0.124, "weight_kept_percent": 79, "on_the_dopant_percent": 1.2, "split_in_the_majority_spin_between": [{"shift_eV": -0.132, "weight_percent": 79}, {"shift_eV": 0.933, "weight_percent": 17}], "minority_spin_over_majority_eV": 0.016}, "valence_band_at_the_level_that_one_hole_for_each_dopant_would_reach": {"slope_over_the_undoped_band's": 0.93, "at_each_pair_of_k_points": [0.94, 0.92], "with_only_the_seven_nearest_put_down_to_the_array": 0.91, "with_the_array's_own_slowing": 0.77, "weight_kept_percent": 78, "on_the_dopant_percent": 0.7, "mostly_in_its_shell": "p", "on_the_replaced_atom_when_undoped_percent": 1.2}, "impurity_bands_in_the_gap": [{"spin": "majority", "mean_eV": 0.81, "range_eV": [0.55, 1.06], "filled_percent": 100, "on_the_dopant_percent": 29, "on_its_neighbours_percent": 24, "can_hold_electrons": 3}, {"spin": "minority", "mean_eV": 0.83, "range_eV": [0.79, 0.85], "filled_percent": 100, "on_the_dopant_percent": 30, "on_its_neighbours_percent": 25, "can_hold_electrons": 1}, {"spin": "minority", "mean_eV": 1.22, "range_eV": [0.95, 1.43], "filled_percent": 50, "on_the_dopant_percent": 31, "on_its_neighbours_percent": 25, "can_hold_electrons": 2}], "dopant's_own_levels": [{"shell": "p", "lies": "in the gap", "spin": "majority", "mean_eV": 0.8, "range_eV": [0.56, 1.05], "filled_percent": 100, "on_the_dopant_percent": 29}, {"shell": "p", "lies": "in the gap", "spin": "minority", "mean_eV": 1.09, "range_eV": [0.79, 1.43], "filled_percent": 67, "on_the_dopant_percent": 30}], "energies_looked_at_eV": [-1.1, 6.2]}, "TASK, a meta-GGA made for band gaps": {"k_mesh": "4×4×4, shifted off Γ", "spin": "It was started with a moment, and the array's moments are all parallel. An edge's level is the two spins' mean.", "outcome": "It gives no free carriers to the host's bands. The Fermi level lies in a partly filled band of the dopant's own making.", "moment_bohr_magnetons": {"cell": 1.0, "in_the_dopant's_sphere": 0.24, "in_its_neighbours'": 0.17}, "undoped_gap_eV": 2.955, "gap_change_eV": 0.127, "conduction_edge": {"shift_eV": 0.0, "weight_kept_percent": 97, "on_the_dopant_percent": 1.9, "split_in_the_minority_spin_between": [{"shift_eV": -0.098, "weight_percent": 30}, {"shift_eV": 0.049, "weight_percent": 66}], "minority_spin_over_majority_eV": 0.009}, "valence_edge": {"shift_eV": -0.127, "weight_kept_percent": 79, "on_the_dopant_percent": 1.2, "split_in_the_majority_spin_between": [{"shift_eV": -0.136, "weight_percent": 79}, {"shift_eV": 1.015, "weight_percent": 17}], "minority_spin_over_majority_eV": 0.018}, "valence_band_at_the_level_that_one_hole_for_each_dopant_would_reach": {"slope_over_the_undoped_band's": 0.93, "at_each_pair_of_k_points": [0.94, 0.92], "with_only_the_seven_nearest_put_down_to_the_array": 0.91, "with_the_array's_own_slowing": 0.77, "weight_kept_percent": 78, "on_the_dopant_percent": 0.6, "mostly_in_its_shell": "p", "on_the_replaced_atom_when_undoped_percent": 1.2}, "impurity_bands_in_the_gap": [{"spin": "majority", "mean_eV": 0.87, "range_eV": [0.63, 1.14], "filled_percent": 100, "on_the_dopant_percent": 30, "on_its_neighbours_percent": 23, "can_hold_electrons": 3}, {"spin": "minority", "mean_eV": 0.92, "range_eV": [0.88, 0.94], "filled_percent": 100, "on_the_dopant_percent": 30, "on_its_neighbours_percent": 25, "can_hold_electrons": 1}, {"spin": "minority", "mean_eV": 1.33, "range_eV": [1.06, 1.55], "filled_percent": 50, "on_the_dopant_percent": 31, "on_its_neighbours_percent": 25, "can_hold_electrons": 2}], "dopant's_own_levels": [{"shell": "p", "lies": "in the gap", "spin": "majority", "mean_eV": 0.87, "range_eV": [0.64, 1.14], "filled_percent": 100, "on_the_dopant_percent": 30}, {"shell": "p", "lies": "in the gap", "spin": "minority", "mean_eV": 1.19, "range_eV": [0.88, 1.55], "filled_percent": 67, "on_the_dopant_percent": 31}], "energies_looked_at_eV": [-1.1, 6.6]}, "LAK, a meta-GGA made for gaps and bonding": {"k_mesh": "4×4×4, shifted off Γ", "spin": "It was started with a moment, and the array's moments are all parallel. An edge's level is the two spins' mean.", "outcome": "It gives no free carriers to the host's bands. The Fermi level lies in a partly filled band of the dopant's own making.", "moment_bohr_magnetons": {"cell": 1.0, "in_the_dopant's_sphere": 0.26, "in_its_neighbours'": 0.17}, "undoped_gap_eV": 3.008, "gap_change_eV": 0.114, "conduction_edge": {"shift_eV": -0.009, "weight_kept_percent": 97, "on_the_dopant_percent": 1.8, "split_in_the_minority_spin_between": [{"shift_eV": -0.119, "weight_percent": 30}, {"shift_eV": 0.042, "weight_percent": 65}], "minority_spin_over_majority_eV": 0.007}, "valence_edge": {"shift_eV": -0.123, "weight_kept_percent": 79, "on_the_dopant_percent": 1.2, "split_in_the_majority_spin_between": [{"shift_eV": -0.133, "weight_percent": 79}, {"shift_eV": 0.962, "weight_percent": 17}], "minority_spin_over_majority_eV": 0.019}, "valence_band_at_the_level_that_one_hole_for_each_dopant_would_reach": {"slope_over_the_undoped_band's": 0.92, "at_each_pair_of_k_points": [0.93, 0.91], "with_only_the_seven_nearest_put_down_to_the_array": 0.91, "with_the_array's_own_slowing": 0.77, "weight_kept_percent": 79, "on_the_dopant_percent": 0.6, "mostly_in_its_shell": "p", "on_the_replaced_atom_when_undoped_percent": 1.2}, "impurity_bands_in_the_gap": [{"spin": "majority", "mean_eV": 0.85, "range_eV": [0.6, 1.09], "filled_percent": 100, "on_the_dopant_percent": 30, "on_its_neighbours_percent": 24, "can_hold_electrons": 3}, {"spin": "minority", "mean_eV": 0.91, "range_eV": [0.87, 0.93], "filled_percent": 100, "on_the_dopant_percent": 30, "on_its_neighbours_percent": 26, "can_hold_electrons": 1}, {"spin": "minority", "mean_eV": 1.34, "range_eV": [1.09, 1.55], "filled_percent": 50, "on_the_dopant_percent": 31, "on_its_neighbours_percent": 27, "can_hold_electrons": 2}], "dopant's_own_levels": [{"shell": "p", "lies": "in the gap", "spin": "majority", "mean_eV": 0.85, "range_eV": [0.61, 1.08], "filled_percent": 100, "on_the_dopant_percent": 30}, {"shell": "p", "lies": "in the gap", "spin": "minority", "mean_eV": 1.2, "range_eV": [0.87, 1.55], "filled_percent": 67, "on_the_dopant_percent": 30}], "energies_looked_at_eV": [-1.1, 6.6]}, "agreement": "The methods agree on the number of free carriers. At the undoped lattice the gap widens in HSE06, r²SCAN, TASK and LAK."}, "run_times": ["PBEsol relaxation of a doped cell in VASP, 12 runs (72 atoms): 171 to 439 s each on 8 vCPUs (AMD EPYC, Intel Xeon).", "r²SCAN relaxation of a doped cell in VASP, 5 runs (72 to 128 atoms): 657 to 3,786 s each on 32 vCPUs (AMD EPYC).", "r²SCAN stress of the doped cell in VASP (128 atoms): 2,127 s on 32 vCPUs (AMD EPYC).", "r²SCAN stress of the undoped cell in VASP (128 atoms): 677 s on 32 vCPUs (AMD EPYC).", "r²SCAN bands of the doped cell in VASP (128 atoms): 1,762 s on 32 vCPUs (AMD EPYC).", "r²SCAN bands of the undoped cell in VASP (128 atoms): 928 s on 32 vCPUs (AMD EPYC).", "TASK bands of the doped cell in VASP (128 atoms): 1,520 s on 32 vCPUs (AMD EPYC).", "TASK bands of the undoped cell in VASP (128 atoms): 501 s on 32 vCPUs (Intel Xeon).", "LAK bands of the doped cell in VASP (128 atoms): 1,585 s on 32 vCPUs (Intel Xeon).", "LAK bands of the undoped cell in VASP (128 atoms): 839 s on 32 vCPUs (AMD EPYC).", "HSE06 bands of the doped cell in VASP (128 atoms): 17,799 s on 32 vCPUs (AMD EPYC).", "HSE06 bands of the undoped cell in VASP (128 atoms): 6,507 s on 32 vCPUs (AMD EPYC)."]}